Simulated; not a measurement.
{"formula": "Ba2SmOsO6", "space_group": "Fm-3m", "property": "Bader charges", "method": {"name": "r²SCAN, with Bader's analysis of the density", "program": "our DFT code", "known_error": "In our tests on ten compounds of lanthanides with 4f in the core, our DFT code's charge on the lanthanide was 0.03 to 0.08 e higher than VASP's, and no other element's differed by more."}, "notes": ["A Bader charge is not an oxidation state: in a salt it's usually smaller, and in an alloy it also counts how the atoms share the space.", "Our own script averages the atoms' charges, and gives any maximum of the density on a bond between two like atoms of a non-metal or metalloid to those atoms.", "The values leave out spin–orbit coupling.", "The remaining notes are on the crystal's structure and ground state.", "Sm is calculated as trivalent, with its 4f electrons held in the core, so their moment and levels are left out. Its PAW file is pslibrary's, regenerated with an added f projector that was set by agreement with VASP.", "Sm's empty 4f level may really lie below the conduction band, and narrow the gap.", "The ground state's values with spin–orbit coupling are our DFT code's without it, plus the changes that VASP finds in r²SCAN, since our DFT code can't add it with our PAW files that hold 4f electrons in the core.", "The magnetic orders were compared without spin–orbit coupling, which is strong on Os, and can change which is lowest.", "r²SCAN can choose the wrong magnetic order, or give one to a crystal that really has none."], "caution": "The crystal's structure or ground state is in some doubt; see the notes after the results.", "structure": {"cell": {"a": 8.473}, "sites": [["Ba", "8c", 0.25, 0.25, 0.25], ["Sm", "4a", 0, 0, 0], ["Os", "4b", 0.5, 0.5, 0.5], ["O", "24e", 0.2685, 0, 0]], "relaxed_in": "r²SCAN", "starting_structure": "a calculated one from the Materials Project"}, "values": {"mean_charges_e": {"Ba": 1.59, "Sm": 2.13, "Os": 2.36, "O": -1.28}, "mean_basin_volumes_Å3": {"Ba": 23.2, "Sm": 14.4, "Os": 10.5, "O": 13.5}}, "ground_state": {"method": "r²SCAN", "program": "our DFT code", "energy_above_hull_meV_per_atom": 0, "magnetic_order_without_4f_moments": "antiferromagnetic"}, "notes_on_the_results": {"notes": ["The remaining notes are on the crystal's structure and ground state.", "Without a U, the gap in r²SCAN of a compound with moments on an open d shell can be several times too narrow."]}, "run_times": {"this_property": ["Our DFT code, r²SCAN single point with Bader charges (20 atoms, 150 k-points, spin-polarised): 19 s on 16 vCPUs (AMD EPYC)."]}}